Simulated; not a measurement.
{"formula": "BaLa2In2S7", "space_group": "Pbam", "property": "the gap and the moments in HISS, a hybrid with two range separations", "method": {"name": "a middle-range hybrid, starting from the crystal as relaxed in r²SCAN", "program": "dft", "run_in": "HISS", "in_general": "HISS has exact exchange only at middle range (Lucero et al., 2012). Spin–orbit coupling and zero-point motion are left out. Allowing for those, in our tests it usually beat HSE06 in main-group semiconductors above 1.5 eV (tetrahedral ones mostly within 0.3), copper and silver halides, and wide-gap ionic crystals, though there it stays too narrow. Narrower gaps were too wide, and transition-metal oxides' by up to 3 eV. The DFT code gives the levels and the moments, and our own scripts find the band edges among them.", "caveats": ["The authors of HISS fitted its three parameters partly to the band gaps of a small set of solids, and this crystal may have been among them."]}, "notes": ["The DFT code calculated the crystal as relaxed in r²SCAN, with no atom moved, in HISS, which has exact exchange only at middle range, on PBE: at most 36%, where two electrons are 0.8 Å apart, and none where they meet or are far apart."], "structure": {"cell": {"a": 11.678, "b": 12.505, "c": 4.09}, "sites": [["Ba", "2a", 0, 0, 0], ["La", "4g", 0.1195, 0.3551, 0], ["In", "4h", 0.2087, 0.6212, 0.5], ["S", "2d", 0, 0.5, 0.5], ["S", "4g", 0.1402, 0.7141, 0], ["S", "4h", 0.0861, 0.1944, 0.5], ["S", "4h", 0.2136, 0.9373, 0.5]], "relaxed_in": "r²SCAN", "starting_structure": "a calculated one from the Open Quantum Materials Database"}, "values": {"band_gap_by_HISS_in_eV": 2.63, "excess_of_the_least_direct_gap_over_the_band_gap_by_HISS_in_eV": 0}, "notes_on_the_results": {"notes": ["Band gap (HISS): 2.63 eV, direct, at Γ. r²SCAN's own gap is 1.77 eV, and direct."]}, "run_times": {"this_calculation": ["HISS single point with band energies (24 atoms, 24 k-points, bands at 4 k-points): 5.0 min on 32 vCPUs (Intel Xeon)."]}}